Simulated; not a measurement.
{"formula": "Ti2CrMnIr2Al2", "space_group": "P-4m2", "property": "magnetocrystalline anisotropy and orbital moments", "method": {"name": "r²SCAN with spin–orbit coupling, in the projected form, by second variation", "program": "dft", "known_error": "Our tests hardly cover such a crystal, and so don't give its error. r²SCAN has no unique form for spins that can tilt. On 60 random magnets with small cells, in the DFT code but with older PAW data and coarser k-meshes, the spin–orbit part in its multicollinear form, which we trust less, differed from the projected form's by a median of 21%, and had the other sign for 6. In the projected form, second variation came within 10% of self-consistent runs for 56 of the 58 of those that had both."}, "notes": ["In the calculated order, spins are opposed in half of the Cr–Cr pairs at 4.27 Å and in all at 6.03 Å. The real crystal's pattern can be another.", "With so heavy an element, second variation can be a third off a self-consistent result.", "The anisotropy is for 0 K, and includes the dipolar energy. We haven't tested the orbital moments against measurements.", "The remaining notes are on the crystal's structure and ground state.", "r²SCAN can choose the wrong magnetic order, or give one to a crystal that really has none."], "caution": "The crystal's structure or ground state is in some doubt; see the notes after the results.", "structure": {"cell": {"a": 4.266, "c": 6.089}, "sites": [["Ti", "2g", 0, 0.5, 0.2638], ["Cr", "1a", 0, 0, 0], ["Mn", "1c", 0.5, 0.5, 0.5], ["Ir", "1b", 0.5, 0.5, 0], ["Ir", "1d", 0, 0, 0.5], ["Al", "2g", 0, 0.5, 0.7405]], "relaxed_in": "r²SCAN", "starting_structure": "a calculated one from the Open Quantum Materials Database"}, "values": {"anisotropy_constant_MJ_per_m3": 0.015, "anisotropy_energy_meV_per_magnetic_atom": 0.01, "easy_axis": "b", "hard_axis": "a", "direction_is_clear_of_the_known_error": false, "orbital_moments_μB": {"spins along b": {"Ti": 0.007, "Cr": 0.035}, "spins along c": {"Ti": 0.008, "Cr": 0.038}}}, "ground_state": {"method": "r²SCAN", "program": "dft", "energy_above_hull_meV_per_atom": 0, "magnetic_order": "antiferromagnetic"}, "notes_on_the_results": {"notes": ["These values may be far off, even in sign, since it is an insulator whose Cr has 3 of one spin's d orbitals, and none of the other's, over 80% full, but doesn't lie in an octahedron of anions.", "Spin–orbit coupling is added to the collinear state by second variation. In r²SCAN the spin moments within atomic spheres are Ti ±0.05 and 0.00; Cr ±3.12 μB. Without spin–orbit coupling, and on a rough k-mesh, the gap is about 0.1 eV.", "The easiest direction comes out as b. Spins along c cost 0.0103 meV per magnetic atom more, and along a, the hardest, 0.2503. The barrier between the first two is K = 0.0149 MJ/m³, to within about 0.0136 from the k-points and their smearing. K is too near its error, so which direction is easier isn't settled. The order has less symmetry than the crystal, and this is for the domain whose spins are reversed by the shortest step along b and kept by that along a.", "In meV per magnetic atom, the energy along c less that along b is made of +0.0323 from spin–orbit coupling in second variation and −0.0220 from the dipolar fields between the atoms (without a sample's shape). Half the change in each element's spin–orbit energy is Ti +0.0123, Cr +0.0234, Mn +0.0130, Ir −0.0383, Al +0.0002. That splits what two elements cause together equally between them, and would add up to the first part if second order were exact. Here the shares add up to +0.0107, which is far from it, so they are at best a rough guide to which element causes the anisotropy.", "Orbital moments are means over a site's atoms, projected on orthogonalised (Löwdin) atomic orbitals, in second variation, and positive where parallel to the atom's spin.", "The dipolar part is summed over the spin density of the run without spin–orbit coupling. It leaves out each atom's field on itself, taking an atom to be all the points that lie nearest to it. With touching spheres as the atoms, it would be −0.0223 meV per magnetic atom, in place of −0.0220.", "In its projected form, r²SCAN sees the spin density only along the direction that is being tested, so a tilt of the spins away from that direction has no exchange field.", "The finest k-mesh has 840 points, with a smearing of 0.05 eV. The directions are compared by their free energies at that smearing. The PAW data and the cutoff, of 627 eV, are the defaults of the DFT code.", "The remaining notes are on the crystal's structure and ground state.", "Calculated moments can open a gap as narrow as this crystal's in one that is really a metal, as r²SCAN's do in TaSe₂, though a real gap may also be wider."]}, "run_times": {"this_property": ["r²SCAN single point (16 atoms, 105 k-points, spin-polarised): 2.6 min on 4 vCPUs (Intel Xeon).", "NumPy and SciPy, dipolar sum over the spin density: 23 s on 4 vCPUs (Intel Xeon).", "r²SCAN single point with force-theorem magnetic anisotropy, continued from the converged state (16 atoms, 105 k-points, 840-point k-mesh for the non-self-consistent bands, spin-polarised): 18 min on 4 vCPUs (Intel Xeon).", "Together these used 85 vCPU-minutes."]}}